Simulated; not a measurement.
{"formula": "BaZrO3", "space_group": "Pm-3m", "property": "the elastic constants, and the bulk, shear and Young's moduli", "method": {"name": "small strains, starting from the crystal as relaxed in vdW-DF-cx", "program": "VASP 6.6.1", "run_in": "vdW-DF-cx", "as_run": ["VASP strained the relaxed crystal, in vdW-DF-cx."], "in_general": "The cell is strained slightly along each independent direction, its atoms are relaxed, and the elastic constants are read from the stresses, in the ground state's own method and magnetic order. The moduli are Hill's means for a dense polycrystal at 0 K. They say how a perfect crystal gives at first, and nothing of when it yields or breaks. Our DFT code, VASP or ABINIT gives the forces and stresses, and our own scripts fit the constants to them. Outside our DFT code they also relax the atoms, and they correct VASP's stress for its cutoff."}, "notes": ["VASP strained the relaxed crystal, in vdW-DF-cx."], "structure": {"cell": {"a": 4.189}, "sites": [["Ba", "1a", 0, 0, 0], ["Zr", "1b", 0.5, 0.5, 0.5], ["O", "3c", 0, 0.5, 0.5]], "relaxed_in": "vdW-DF-cx", "starting_structure": "a measured one from the Crystallography Open Database"}, "values": {"bulk_modulus_in_GPa": 162, "shear_modulus_in_GPa": 99, "Young's_modulus_in_GPa": 247}, "notes_on_the_results": {"notes": ["Elastic constants in GPa (atoms relaxed under strains of about 1%): C₁₁ = 323, C₁₂ = 81.3, C₄₄ = 86.7.", "A polycrystal, by Hill's mean: bulk modulus 162 GPa, shear modulus 99.1 GPa, Young's modulus 247 GPa, Poisson's ratio 0.25."]}, "run_times": {"this_calculation": ["The learned potential PET-OMat, finite-difference Hessian to precondition DFT's relaxation, 2 runs (5 atoms): 1 s each on 4 vCPUs (AMD EPYC).", "VASP, vdW-DF-cx relaxation in a fixed cell for the elastic constants, 2 runs (5 atoms, 256 k-points, 1 step): 39 to 44 s each on 16 vCPUs.", "Together these used 22 vCPU-minutes."]}}